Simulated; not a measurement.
{"film": "amorphous In–Ga–Zn oxide (In:Ga:Zn = 1:3:2)", "defect": "an oxygen vacancy", "method": "Plane-wave PAW DFT in VASP 6.6.1, with the potentials In_d, Ga_d_GW, Zn, O and H, at 450 eV, in a periodic amorphous cell of about 72 metal atoms, made self-consistent at the one k-point (¼, ¼, ¼). Each run begins with a rough one in PBEsol, which in a charged cell gives a BRMIX warning, as it starts from neutral atoms. Every run is a single point at a structure that r²SCAN relaxed in our DFT code, in a cell that a learned potential had quenched. A defect's structure is a minimum from a search about one site. It needn't be the lowest there, nor its charge the stable one. The cell has one defect for about 100 O, and a uniform background cancels any charge. Its O are matched to the perfect film's by the least movement, which also names any vacant site, and a distance from the defect is from the nearest of that site and its H. r²SCAN and LAK are meta-GGAs, and HSE06 is a screened hybrid. A shift is a core electron's binding energy, as XPS sees it, less its element's mean in the perfect cell. An initial-state shift has no hole, and is that of the depth of r²SCAN's 1s level, for the metals too. A shift with the hole comes from the cost in total energy of taking an electron from one atom's O 1s, In 3d, Ga 2p or Zn 2p shell and out of the cell, while the valence electrons relax, without spin, and the atoms and the other core electrons are held. That cost less the 1s level's depth is set against its mean over eight O, or two atoms of that metal, drawn at random from the perfect cell, and the difference is added to the initial-state shift. A defect's cell is aligned with the perfect one on the levels of the half of the atoms that lie furthest from the defect. The atoms described are any hydroxyl's O, the nearest metal to any H on metal and, where electrons are trapped, the nearby metal or pair of metals whose spheres gain most s electrons in r²SCAN. Beside an H, those must also match the metals that hold the electrons in our DFT code. If that leaves no O or no metal, the most changed one is added, which is that within 4 Å whose 1s level the defect moves most, up or down. In, Ga and Zn count as bonded to O within 2.65, 2.35 and 2.5 Å, and to H within 2.45, 2.2 and 2.25, and H to O within 1.3.", "film's_making": "The film is modelled by 8 cubic, periodic and stoichiometric cells of 168 atoms, with no surface and no hydrogen of their own. A learned potential cooled each from a melt, at 10 K/ps from 1,900 to 700 K, at no pressure. r²SCAN relaxed the cells to zero pressure, though a cube keeps a shear stress of about 1 GPa, and aged them: it put a vacancy (neutral, and +2) or a proton at each O, or a hydride beside each metal atom, relaxed, undid that and relaxed again, and kept any form that was over 0.04 eV lower with no O–O or metal–metal bond. A wider search can still find lower ones. A sputtered or ALD film isn't made so, and its structure may differ.", "known_errors": "An initial-state shift can have the wrong sign beside a defect: in our first 450 or so defects, r²SCAN's hole added 0.4 to 1.0 eV at a hydroxyl, and took 0.3 to 1.0 eV from a metal with trapped electrons, 0.2 ± 0.1 from a hydride's metal and 0.1 ± 0.2 from an O beside a vacancy. Beside a charged defect that was alone, with no free carriers, the shifts would be roughly 0.2 eV higher for each positive charge and lower for each negative one, which can be 100% of them, and that isn't added. The few drawn atoms leave the zero of the shifts with a hole unsure by about 0.04 eV, or 8% of a shift of 0.5 eV. In five defects' cells, a cutoff of 600 eV or four k-points moved r²SCAN's shifts by at most 0.01 eV, or 2% of their mean size. Between gases, such shifts were within about 5% of those of PySCF with all electrons, though each metal had only two or three gases. No larger cell was tried, and no second code has repeated a film.", "lab_check": "Against hydroxyls' measured O 1s shifts in eight crystalline hydroxides and oxyhydroxides, r²SCAN's were 14% (0.16 eV) off on average, mostly too small, which passes our bar of 25%. LAK's and HSE06's were 12% off. In amorphous InGaZnO₄, ZnGa₂O₄ and ZnAl₂O₄, seven separations of O 1s from a metal's line, less the same in that metal's own oxide, were 92% (0.23 eV) off in r²SCAN, which misses that bar, though the sources themselves scatter by 0.1 to 0.3 eV. The shifts of metal–metal bonds in GaSe and InSe had the right sign and were 33% too small, but are too few for a test. No shift at a vacancy or a hydride was checked.", "series": "XPS shifts: oxygen vacancies in amorphous In–Ga–Zn oxide (In:Ga:Zn = 1:3:2)", "cell": {"name": "cell 2, site 142", "atoms_with_no_defect": "In12 Ga36 Zn24 O96", "side_Å": 12.81, "film's_density_g/cm³": 5.48}, "charge": "0", "metals_about_the_vacant_site_in_the_perfect_film": "InGa2", "atoms_within_4_Å_of_the_defect_or_described_below,_by_their_numbers_in_this_cell,_xyz_in_Å": "the vacant site: 0.00 0.00 0.00; Ga 22: 1.40 0.39 0.50; Ga 42: -0.77 -0.61 1.26; O 75: -2.28 -1.07 0.23; O 155: 2.48 -0.68 -0.55; In 11: -0.37 -0.16 -2.66; O 98: -1.29 0.67 2.58; O 81: 1.89 0.59 2.31; O 143: 2.47 1.83 -0.19; O 136: 0.70 1.63 -2.65; O 109: -2.23 0.96 -2.09; O 79: -0.61 -2.15 2.30; O 105: 0.26 3.22 0.41; Zn 67: -1.84 -2.49 -1.19; O 89: 1.25 -1.48 -2.86; In 1: -3.44 0.67 -0.28; In 8: -1.18 2.74 1.86; O 141: -0.32 -3.60 -0.38; O 90: 1.96 -2.93 1.19; Zn 68: 1.80 2.88 -1.61; Ga 12: 2.98 -2.36 -0.24; Ga 16: 0.22 -3.55 1.46; O 159: -2.96 2.34 0.95; O 128: -1.86 -1.63 -3.04; Zn 70: 1.91 2.96 1.76", "atoms": [{"line": "O 1s of atom 98", "is": "the most changed O within 4 Å", "neighbours_(and_how_many_O_each_metal_has)": "Ga at 1.90 Å (3 O), Ga at 1.91 Å (4 O), Zn at 2.17 Å (5 O), In at 2.19 Å (5 O)", "from_the_defect_Å": 2.96, "in_the_perfect_film": "Ga at 1.86 Å (4 O), Ga at 1.94 Å (4 O), Zn at 2.17 Å (5 O), In at 2.20 Å (5 O)", "moved_from_there_Å": 0.03, "initial-state_shift_in_r²SCAN_eV": 0.4, "of_which_the_change_from_the_perfect_film_eV": -0.26, "shift_with_the_hole_eV": {"r²SCAN": 0.29, "LAK": 0.28, "HSE06": 0.3}}, {"line": "Ga 2p of atom 42", "is": "a metal with a share of the trapped electrons", "neighbours": "O at 1.86, 1.89 and 1.90 Å; nearest metal Ga at 2.51 Å", "from_the_defect_Å": 1.6, "in_the_perfect_film": "O at 1.82, 1.85, 1.86 and 1.86 Å; nearest metal Ga at 3.10 Å", "moved_from_there_Å": 0.3, "s_electrons_gained_in_r²SCAN": 0.08, "initial-state_shift_in_r²SCAN_eV": 0.3, "of_which_the_change_from_the_perfect_film_eV": 0.0, "shift_with_the_hole_eV": {"r²SCAN": -0.12, "LAK": -0.15, "HSE06": -0.15}}, {"line": "Ga 2p of atom 22", "is": "a metal with a share of the trapped electrons", "neighbours": "O at 1.85, 1.89 and 1.92 Å; nearest metal Ga at 2.51 Å", "from_the_defect_Å": 1.54, "in_the_perfect_film": "O at 1.83, 1.83, 1.85 and 1.86 Å; nearest metal Zn at 2.95 Å", "moved_from_there_Å": 0.37, "s_electrons_gained_in_r²SCAN": 0.08, "initial-state_shift_in_r²SCAN_eV": 0.14, "of_which_the_change_from_the_perfect_film_eV": 0.12, "shift_with_the_hole_eV": {"r²SCAN": -0.3, "LAK": -0.33, "HSE06": -0.33}}], "other_atoms_within_4_Å": {"columns": "the atom (and its neighbours), its distance from the defect in Å, its initial-state shift in r²SCAN, and the change in that from the perfect film, in eV", "rows": ["O 75 (InGaZn2) 2.53 0.49 -0.07", "O 155 (InGa2) 2.63 -0.13 -0.03", "In 11 (5 O) 2.69 0.54 0.24", "O 81 (Ga2Zn2, was Ga2Zn) 3.04 -0.14 -0.25", "O 143 (InGaZn2, was InGaZn) 3.08 -0.24 -0.12", "O 136 (InGaZn) 3.19 -0.17 0.09", "O 109 (In3Zn) 3.20 -0.04 0.07", "O 79 (InGa2) 3.21 0.05 -0.20", "O 105 (InGaZn) 3.26 -0.08 -0.22", "Zn 67 (4 O) 3.32 0.51 0.00", "O 89 (InZn2) 3.45 -0.55 0.07", "In 1 (6 O) 3.51 -0.06 0.00", "In 8 (5 O) 3.51 -0.07 -0.19", "O 141 (Ga2Zn) 3.63 0.61 -0.04", "O 90 (Ga3) 3.72 0.20 -0.12", "Zn 68 (4 O) 3.76 -0.06 0.00", "Ga 12 (4 O) 3.81 0.23 -0.07", "Ga 16 (4 O) 3.85 0.08 -0.06", "O 159 (In2Ga) 3.89 -0.18 -0.04", "O 128 (In2GaZn) 3.92 0.48 0.01", "Zn 70 (6 O, was 4 O) 3.94 0.45 -0.10"]}, "initial-state_shifts_in_r²SCAN_of_the_cell's_95_O": {"mean_change_from_the_perfect_film_of_the_14_within_4_Å_eV": -0.08, "greatest_eV": {"here": 1.17, "at_the_same_sites_in_the_perfect_film": 1.16}, "number_over_+0.8_eV": {"here": 1, "at_the_same_sites_in_the_perfect_film": 2}}, "mean_seconds_for_one_hole_on_16_vCPUs,_with_the_last_two_starting_from_r²SCAN's_orbitals": {"the start in PBEsol": 330, "r²SCAN": 568, "LAK": 514, "HSE06": 3342}, "run_times": ["r²SCAN ground state, with core levels and field gradients, in VASP, 2 runs (167 to 168 atoms): 509 to 660 s each on 16 vCPUs (AMD EPYC).", "single points with a core hole in r²SCAN, then LAK, then HSE06, in VASP, 3 runs (167 atoms): 4,211 to 5,658 s each on 16 vCPUs (AMD EPYC, Intel Xeon).", "LAK ground state, with core levels and field gradients, in VASP (167 atoms): 717 s on 16 vCPUs (Intel Xeon).", "HSE06 ground state, with core levels and field gradients, in VASP (167 atoms): 4,375 s on 16 vCPUs (Intel Xeon)."]}